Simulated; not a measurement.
{"formula": "YCuS2", "space_group": "P2_1/c", "property": "Bader charges", "method": {"name": "r²SCAN, with Bader's analysis of the density", "program": "our DFT code", "known_error": "In our tests on over 100 crystals, our DFT code's and VASP's mean charges of an element differed by 0.01 e in the median, and by about 0.3 e at most, in perchlorates, where our DFT code's match a calculation with all the electrons."}, "notes": ["Sites are numbered by element in the order of the structure's list, and are given only where an element's atoms differ by 0.05 e or more.", "A Bader charge is not an oxidation state: in a salt it's usually smaller, and in an alloy it also counts how the atoms share the space.", "Our own script averages the atoms' charges, and gives any maximum of the density on a bond between two like atoms of a non-metal or metalloid to those atoms.", "The remaining notes are on the crystal's structure and ground state.", "r²SCAN puts Cu's and Ag's filled d levels too high, so such a compound's gap is typically 0.6 to 1.1 eV too narrow, and can close."], "values": {"mean_charges_e": {"Y": 2.01, "Cu": 0.44, "S": -1.23}, "charges_of_unlike_sites_e": {"S1": -1.28, "S2": -1.18}, "mean_basin_volumes_Å3": {"Y": 14.3, "Cu": 12.5, "S": 23.8}}, "structure": {"cell": {"a": 6.38, "b": 6.99, "c": 6.725, "beta": 97.47}, "sites": [["Y", "4e", 0.1936, 0.0494, 0.3027], ["Cu", "4e", 0.4154, 0.6563, 0.4451], ["S", "4e", 0.0748, 0.7268, 0.4965], ["S", "4e", 0.4117, 0.1155, 0.7198]], "relaxed_in": "r²SCAN", "starting_structure": "a calculated one from the Alexandria database"}, "ground_state": {"method": "r²SCAN", "program": "our DFT code", "energy_above_hull_meV_per_atom": 0, "magnetic_order": "none"}, "run_times": {"this_property": ["Our DFT code, r²SCAN single point with Bader charges (16 atoms, 126 k-points): 16 s on 16 vCPUs (AMD EPYC)."]}}